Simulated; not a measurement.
{"formula": "Zr3Sb", "space_group": "I-4", "property": "orbital make-up of the electronic states", "method": {"name": "r²SCAN, with Löwdin's projections of the states", "program": "our DFT code", "known_error": "In our tests on 61 crystals, our DFT code and VASP agreed within 0.05 eV on a centre and 1 point on a share nine times in ten, but another choice of orbitals often changes a share by 10 to 60% of itself, and typically moves a centre by 0.1 eV, or by 0.3 for an early metal's d and 0.7 for a metal's p."}, "notes": ["Our DFT code projects the states on free atoms' orbitals, made orthogonal by Löwdin's method, and our own script averages over energy, so counts and shares are approximate.", "A shell's centre is the mean energy of the middle 80% of its filled states, over all its element's atoms, and its marks are the means around their 10% and 90% points. Its count includes its share of the bonds, so a formally empty shell has one too.", "Energies are from the Fermi level, and states are counted down to −17 eV. A shell may have gaps between its marks, so its centre is a mean and needn't be a level. Weight in a distant band can pull a mark far out, and the centre too.", "Densities of states are of both spins, and are converged to about 5%, except beside narrow peaks and in dips. Those at the Fermi level are averaged over about 0.1 eV, so beside a steep edge they take in its tail.", "The rest of the states lies in shells that aren't named, such as most elements' outer s, or in no orbital, as between the atoms. Most metals' empty p shells aren't projected on, so their neighbours' counts and shares take in part of that weight.", "These states are calculated without spin–orbit coupling, which would split Sb 5p."], "caution": "The crystal's structure or ground state is in some doubt; see the notes after the results.", "values": {"filled_shells": {"Zr 4d": {"electrons_per_atom": 3.1, "centre_eV": -1.44, "lower_mark_eV": -4.3, "upper_mark_eV": -0.3}, "Sb 5s": {"electrons_per_atom": 1.4, "centre_eV": -10.29, "lower_mark_eV": -10.7, "upper_mark_eV": -8.6}, "Sb 5p": {"electrons_per_atom": 3.6, "centre_eV": -3.72, "lower_mark_eV": -4.9, "upper_mark_eV": -2.0}}, "states_at_the_fermi_level_per_eV_per_atom": 0.6, "mean_states_per_eV_per_atom_in_ranges_from_the_fermi_level": {"−1.5 to 0 eV": 1.2, "−0.3 to 0 eV": 0.76, "0 to 0.3 eV": 0.65, "0 to 1.5 eV": 0.78}, "shares_at_the_fermi_level_percent": {"Zr 4d": 87, "Sb 5p": 3, "the rest": 10}, "states_at_the_fermi_level_per_eV_per_atom_of_its_element": {"Zr 4d": 0.69, "Sb 5s": 0.009, "Sb 5p": 0.076}}, "structure": {"cell": {"a": 11.403, "c": 5.71}, "sites": [["Zr", "8g", 0.0257, 0.1423, 0.2243], ["Zr", "8g", 0.0804, 0.6063, 0.039], ["Zr", "8g", 0.1835, 0.7158, 0.4881], ["Sb", "8g", 0.0362, 0.21, 0.7217]], "relaxed_in": "r²SCAN", "starting_structure": "a calculated one from the Materials Project"}, "ground_state": {"method": "r²SCAN", "program": "our DFT code", "energy_above_hull_meV_per_atom": 0, "magnetic_order": "none"}, "notes_on_the_results": {"notes": ["Within 1.5 eV of the Fermi level the density of states, per eV and atom and averaged over about 0.1 eV, is highest (1.67) at −0.85 eV. It stays above half of that from −1.73 to −0.18 eV. Within 1.5 eV of the Fermi level it is lowest (0.58) at −0.05 eV.", "The remaining notes are on the crystal's structure and ground state.", "Only estimates put some other structures of this formula higher, so one may still be lower. They rest partly on a stored DFT result in our DFT code's r²SCAN+rVV10, shifted by a fit to the scale of our DFT code's r²SCAN, and partly on a structure that a learned potential relaxed, and DFT didn't."]}, "run_times": {"this_property": ["Our DFT code, r²SCAN single point with density of states (16 atoms, 7×7×7 k-mesh, 13×13×13 k-mesh for the density of states): 3.0 min on 16 vCPUs (AMD EPYC)."]}}